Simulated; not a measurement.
{"formula": "Cs2TaF7", "space_group": "C2/c", "property": "electric field gradients and quadrupole couplings", "method": {"name": "r²SCAN", "program": "dft", "known_error": "In our tests on 74 crystals, 83 quadrupole couplings of various elements lay typically 10% from the measured ones, and within 25% four times in five, though small ones can be far off."}, "notes": ["The gradients are for atoms at rest. Vzz is the tensor's principal value of largest size. A coupling is the size of eQVzz/h, for the isotope's tabulated quadrupole moment Q (Stone, IAEA, INDC(NDS)-0833, 2021). A site's number counts its element's sites in the structure's order.", "Spin–orbit coupling is left out, which can move the gradients at and beside Ta. In our tests it moved some heavy elements' by next to nothing, and Bi's in Bi₂Se₃ by over half.", "The remaining notes are on the crystal's structure and ground state.", "The gap of a halide in r²SCAN is typically 25 to 35% too narrow, by our tests."], "caution": "Some of these results are doubtful; see the notes after them.", "structure": {"cell": {"a": 15.073, "b": 6.995, "c": 9.559, "beta": 131.72}, "sites": [["Cs", "8f", 0.1713, 0.0267, 0.2422], ["Ta", "4e", 0, 0.5568, 0.25], ["F", "4e", 0, 0.8455, 0.25], ["F", "8f", 0.0709, 0.3737, 1.0029], ["F", "8f", 0.0981, 0.3308, 0.3974], ["F", "8f", 0.1491, 0.3881, 0.81]], "relaxed_in": "r²SCAN", "starting_structure": "a calculated one from the Alexandria database"}, "values": {"sites": {"Cs": {"Vzz_1e21_V_per_m2": 7.02, "asymmetry": 0.64, "Vzz_axis": "at 88° to its shortest bond (to F)", "isotope": "133Cs", "quadrupole_coupling_size_MHz": 0.582, "highest_NQR_line_MHz": 0.119}, "Ta": {"Vzz_1e21_V_per_m2": -18.8, "asymmetry": 0.86, "isotope": "181Ta", "quadrupole_coupling_size_MHz": 1440, "highest_NQR_line_MHz": 284}, "F1": {"Vzz_1e21_V_per_m2": 8.9, "asymmetry": 0.15}, "F2": {"Vzz_1e21_V_per_m2": 8.01, "asymmetry": 0.57}, "F3": {"Vzz_1e21_V_per_m2": 8.86, "asymmetry": 0.43}, "F4": {"Vzz_1e21_V_per_m2": 7.42, "asymmetry": 0.41}}}, "ground_state": {"method": "r²SCAN", "program": "dft", "energy_above_hull_meV_per_atom": 27, "magnetic_order": "none"}, "notes_on_the_results": {"notes": ["Where the asymmetry is near 1, Vzz's sign and axis say little.", "The remaining notes are on the crystal's structure and ground state.", "The crystal's relaxation moved far from the starting structure.", "The crystal lies 27 meV per atom above another structure of this formula, one built by analogy with a form of K₂TaF₇, in space group Pnma."]}, "run_times": {"this_property": ["r²SCAN single point with electric field gradients (20 atoms, 120 k-points): 8 s on 16 vCPUs (AMD EPYC)."]}}